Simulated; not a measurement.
{"formula": "BiSb3Te3S3", "space_group": "Cm", "property": "large polarons", "method": {"name": "r²SCAN+rVV10, by Fröhlich's model and Feynman's solution of it, from the band masses, the Born charges and the vibrations at Γ, with the response to a field in r²SCAN", "program": "dft", "known_error": "In our tests on six simple semiconductors and halides, the electrons' coupling lay within 20% of the value that follows from measurements in five (listed by Devreese, arXiv:cond-mat/0004497) and was half of it in CuCl (whose measured phonon we took from memory), and holes, edges of d or f bands and compounds of Pb, Bi or Po weren't tested."}, "notes": ["The values leave out spin–orbit coupling.", "The remaining notes are on the crystal's structure and ground state.", "The ground state's two gaps alone don't show whether spin–orbit coupling has inverted the bands.", "Without spin–orbit coupling, the gap in r²SCAN+rVV10 of a compound of Pb, Bi or Po can be far wider than the real one, as it is in PbTe and Bi₂Te₃.", "With spin–orbit coupling a gap in r²SCAN+rVV10 is usually too narrow, unless the bands are inverted, so it needn't be nearer the real one than the gap without."], "caution": "Some of these results are doubtful; see the notes after them.", "values": {"electron_frohlich_coupling": null, "electron_polaron_binding_meV": null, "electron_polaron_mass_m_e": null, "hole_frohlich_coupling": null, "hole_polaron_binding_meV": null, "hole_polaron_mass_m_e": null, "mean_longitudinal_polar_phonon_meV": null}, "structure": {"cell": {"a": 20.288, "b": 4.116, "c": 7.189, "beta": 97.54}, "sites": [["Bi", "2a", 0, 0, 0], ["Sb", "2a", 0.1739, 0, 0.3884], ["Sb", "2a", 0.4909, 0, 0.5049], ["Sb", "2a", 0.6637, 0, 0.9106], ["Te", "2a", 0.4063, 0, 0.7968], ["Te", "2a", 0.757, 0, 0.5866], ["Te", "2a", 0.9064, 0, 0.3058], ["S", "2a", 0.0842, 0, 0.715], ["S", "2a", 0.2341, 0, 0.0977], ["S", "2a", 0.5848, 0, 0.1845]], "relaxed_in": "r²SCAN+rVV10", "starting_structure": "a calculated one, made by putting other elements into a structure from the Materials Project or the Crystallography Open Database and relaxing it with the learned potential PET-OMat"}, "ground_state": {"method": "r²SCAN+rVV10", "program": "dft", "energy_above_hull_meV_per_atom": 31, "magnetic_order": "none"}, "notes_on_the_results": {"notes": ["A vibration at Γ is imaginary, at 48i cm⁻¹, so the crystal would distort. That vibration's kinetic energy is 70% Sb and 24% S. The model can't be solved with that vibration. ε∞, which doesn't depend on the vibrations, is 18.44.", "The remaining notes are on the crystal's structure and ground state.", "The crystal's relaxation moved far from the starting structure."]}, "run_times": {"this_property": ["r²SCAN+rVV10 finite-difference Γ-point phonons with their ground state (10 atoms, 144 k-points): 3.7 min on 16 vCPUs (AMD EPYC).", "r²SCAN DFPT permittivity and Born charges with their ground state (10 atoms, 144 k-points, further k-points of its own for the field's response): 2.1 min on 16 vCPUs (AMD EPYC).", "r²SCAN+rVV10 single point with band energies (10 atoms, 100 k-points, bands at 105 k-points): 25 s on 16 vCPUs (AMD EPYC).", "Together these used 1.7 vCPU-hours."]}}